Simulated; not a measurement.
{"formula": "SmOCl", "space_group": "P4/nmm", "property": "lattice thermal conductivity", "of": {"temperature_K": 600}, "method": {"name": "the phonons' Boltzmann equation with three-phonon, four-phonon and isotope scattering, and wave-like tunnelling between branches, on forces from r²SCAN", "program": "Our DFT code, phono3py 4.13 and FourPhonon 1.3, with our own scripts for the force constants", "known_error": "In our test of r²SCAN near 300 K on 7 crystals with such strongly damped phonons, it was typically a factor of 1.4 from the measured value, and mostly too low."}, "notes": ["The conductivity is a mean over directions, for the perfect lattice as it is at 0 K, whether or not that survives to this temperature.", "The force constants were fitted to the forces in 108 randomly displaced supercells, with Born charges found by perturbation theory in our DFT code with r²SCAN.", "The strongest bonds set the cubic forces' share, which says little of a loosely held atom.", "The carriers' medians are weighted by the heat that each mode carries, and that of the free path needn't be the product of the other two. These medians follow whichever modes still carry the heat, so more scattering can raise them.", "The carriers' speed along a direction is only its part that way, and the figures that name no direction are of the mean.", "Branches are counted from the lowest at each wavevector.", "The phonons' mesh has 2,025 wavevectors, and a listed mode's share of the heat is that of all its equivalent wavevectors together. The modes nearest Γ also stand for the longer waves that the mesh misses, so their shares, and those of the lowest frequencies, depend on the mesh. The four-phonon rates are sampled at random, so the lifetime and share of a mode that is scattered mostly that way can be far off.", "Tunnelling between branches is in the conductivity, and is left out of the shares of the heat and of the medians.", "The grains' walls are taken to scatter every phonon. The values by axis within one grain have the bulk crystal's tunnelling.", "The 4f levels of Sm, which scatter phonons and hold heat in a real crystal, are left out.", "Wavevectors q are in the reciprocal axes of the conventional cell.", "Our tests of these vibrations against measurement had no crystal with a partly filled 4f shell in the core.", "The remaining notes are on the crystal's structure and ground state.", "Sm is calculated as trivalent, with its 4f electrons held in the core, so their moment and levels are left out. Its PAW file is pslibrary's, regenerated with an added f projector that was set by agreement with VASP.", "Sm's empty 4f level may really lie below the conduction band, and narrow the gap.", "The gap in r²SCAN is usually too narrow, unless a real 4f level lies inside it."], "caution": "Some of these results are doubtful; see the notes after them.", "values": {"conductivity_W_per_m_K": 2.9, "conductivity_by_axis_W_per_m_K": {"a": 3.9, "b": 3.9, "c": 0.98}, "isotopically_pure_conductivity_W_per_m_K": 2.9, "conductivity_in_100_nm_grains_W_per_m_K": 2.6, "conductivity_by_axis_within_one_100_nm_grain_W_per_m_K": {"a": 3.4, "b": 3.4, "c": 0.82}, "frequency_below_which_heat_is_carried_in_100_nm_grains_cm-1": {"50%": 99, "90%": 428}, "percent_of_heat_by_the_lowest_three_branches_in_100_nm_grains": 52, "lattice_thermal_diffusivity_mm2_per_s": 1.3, "isochoric_heat_capacity_MJ_per_m3_K": 2.23, "heat_carriers": {"median_free_path_nm": 4.3, "median_speed_km_per_s": 2.6, "median_lifetime_ps": 2.0, "percent_of_heat_capacity_that_carries_half_the_heat": 5.5}, "heat_carriers_along_the_best_direction": {"median_speed_km_per_s": 2.2, "median_lifetime_ps": 1.9, "percent_of_heat_capacity_that_carries_half_the_heat": 3.8}, "heat_carriers_along_the_worst_direction": {"median_speed_km_per_s": 1.5, "median_lifetime_ps": 4.1, "percent_of_heat_capacity_that_carries_half_the_heat": 0.45}, "frequency_below_which_heat_is_carried_cm-1": {"50%": 87, "90%": 428}, "percent_of_heat_by_frequency_cm-1": {"0 to 50": 27, "50 to 100": 30, "100 to 150": 11, "150 to 200": 8, "200 to 250": 0, "250 to 300": 0, "300 to 350": 1, "350 to 400": 8, "400 to 450": 11, "450 to 500": 3, "over 500": 3}, "percent_of_heat_by_branch": {"1": 16, "2": 23, "3": 19, "4": 1, "5": 2, "6": 3, "7 to 18": 36}, "modes_that_carry_the_most_heat": [{"branch": 3, "at": "q = (1/15, 0, 0)", "equivalent_wavevectors": 4, "frequency_cm-1": 28, "speed_km_per_s": 5.0, "lifetime_ps": 26, "percent_of_heat": 3.5}, {"branch": 2, "at": "q = (1/15, 1/15, 0)", "equivalent_wavevectors": 4, "frequency_cm-1": 24, "speed_km_per_s": 3.0, "lifetime_ps": 53, "percent_of_heat": 2.1}, {"branch": 2, "at": "q = (1/15, 0, 0)", "equivalent_wavevectors": 4, "frequency_cm-1": 18, "speed_km_per_s": 3.2, "lifetime_ps": 25, "percent_of_heat": 1.3}, {"branch": 3, "at": "q = (1/15, 0, 1/9)", "equivalent_wavevectors": 8, "frequency_cm-1": 35, "speed_km_per_s": 4.5, "lifetime_ps": 7.4, "percent_of_heat": 1.3}, {"branch": 1, "at": "q = (1/15, 0, 1/9)", "equivalent_wavevectors": 8, "frequency_cm-1": 17, "speed_km_per_s": 2.2, "lifetime_ps": 31, "percent_of_heat": 1.3}, {"branch": 3, "at": "q = (0, 0, 1/9)", "equivalent_wavevectors": 2, "frequency_cm-1": 21, "speed_km_per_s": 3.8, "lifetime_ps": 31, "percent_of_heat": 1.2}, {"branch": 2, "at": "q = (1/15, 1/15, 1/9)", "equivalent_wavevectors": 8, "frequency_cm-1": 27, "speed_km_per_s": 2.8, "lifetime_ps": 16, "percent_of_heat": 1.0}, {"branch": 3, "at": "q = (1/15, 1/15, 1/9)", "equivalent_wavevectors": 8, "frequency_cm-1": 45, "speed_km_per_s": 4.6, "lifetime_ps": 5.7, "percent_of_heat": 0.9}], "heat_capacity_weighted_anharmonic_linewidth_percent_of_frequency": 4.8, "cubic_forces_at_classical_thermal_displacements_percent_of_harmonic": 20, "four_phonon_percent_of_heat_carrying_phonons_scattering": 16, "tunnelling_percent_of_conductivity": 7}, "structure": {"origin_choice": 2, "cell": {"a": 3.985, "c": 6.743}, "sites": [["Sm", "2c", 0.25, 0.25, 0.1719], ["O", "2a", 0.75, 0.25, 0], ["Cl", "2c", 0.25, 0.25, 0.6285]], "relaxed_in": "r²SCAN", "starting_structure": "a measured one from the Crystallography Open Database"}, "ground_state": {"method": "r²SCAN", "program": "our DFT code", "energy_above_hull_meV_per_atom": 0, "magnetic_order_without_4f_moments": "none"}, "notes_on_the_results": {"notes": ["The conductivity would be 20% higher without four-phonon scattering, and 2% lower in the relaxation-time approximation.", "Our own correction for the longest sound waves, which phono3py's mesh samples poorly, gives 6% of the conductivity.", "Tunnelling isn't calculated again for the mean values without four-phonon scattering, with one isotope of each element and in grains, but is held at 0.21 W/(m K).", "By the fitted force constants, the lowest optical mode at Γ is 107 cm⁻¹, moving the atoms mostly perpendicular to c, with 82% of its kinetic energy on Cl and 18% on Sm; and the lowest mode of the waves that double the cell, at Z, is 40 cm⁻¹, moving the atoms mostly perpendicular to c, with 91% of its kinetic energy on Sm.", "At 600 K its phonons are strongly damped. Heat then also shifts their frequencies, which is left out, and can change the value by a third or more.", "A separate calculation of its harmonic spectrum, by frozen waves, found no imaginary mode at its own wavevectors.", "The remaining notes are on the crystal's structure and ground state.", "Only estimates put some other structures of this formula higher, so one may still be lower. They rest partly on a stored DFT result in VASP's r²SCAN, shifted by a fit to the scale of our DFT code's r²SCAN, and partly on a structure that a learned potential relaxed, and DFT didn't."]}, "run_times": {"this_property": ["Drawing of randomly displaced supercells: 1 s on 4 vCPUs (AMD EPYC).", "Our DFT code, r²SCAN single point, 112 runs: from 6 s (18 atoms, 6 k-points) to 28 s (30 atoms, 12 k-points) on 4 vCPUs (AMD EPYC), summing to 27 min.", "Our DFT code, r²SCAN DFPT permittivity and Born charges with their ground state (6 atoms, 96 k-points, 384-point k-mesh for the field's response in a reduced basis, 864-point k-mesh for the sum of the electric susceptibility): 65 s on 4 vCPUs (AMD EPYC).", "phono3py and FourPhonon, phonon Boltzmann transport with three-phonon scattering and randomly sampled four-phonon processes, after a fit of force constants to given forces (6 atoms, 2,025 three-phonon q-points): 3.6 min on 16 vCPUs (Intel Xeon).", "Together these used 2.8 vCPU-hours."]}}